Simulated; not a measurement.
{"formula": "Pd5CdSe", "space_group": "P4/mmm", "property": "electric field gradients and quadrupole couplings", "method": {"name": "r²SCAN", "program": "dft", "known_error": "In our tests on 74 crystals, 83 quadrupole couplings of various elements lay typically 10% from the measured ones, and within 25% four times in five, though small ones can be far off."}, "notes": ["The gradients are for atoms at rest. Vzz is the tensor's principal value of largest size. A site's number counts its element's sites in the structure's order."], "caution": "Some of these results are doubtful; see the notes after them.", "structure": {"cell": {"a": 4.027, "c": 7.075}, "sites": [["Pd", "1a", 0, 0, 0], ["Pd", "4i", 0, 0.5, 0.2834], ["Cd", "1c", 0.5, 0.5, 0], ["Se", "1b", 0, 0, 0.5]], "relaxed_in": "r²SCAN", "starting_structure": "a calculated one from the Materials Project"}, "values": {"sites": {"Pd1": {"Vzz_1e21_V_per_m2": null}, "Pd2": {"Vzz_1e21_V_per_m2": null}, "Cd": {"Vzz_1e21_V_per_m2": -0.3, "asymmetry": 0.0, "Vzz_axis": "along c"}, "Se": {"Vzz_1e21_V_per_m2": null}}}, "ground_state": {"method": "r²SCAN", "program": "dft", "energy_above_hull_meV_per_atom": 0, "magnetic_order": "none"}, "notes_on_the_results": {"notes": ["In 10²¹ V/m², Vzz comes out as −1.4 (asymmetry 0.00) at Pd1 and −2.64 (asymmetry 0.27) at Pd2. That isn't given as a value, since it's what is left of large parts that cancel, on which our codes have disagreed.", "In 10²¹ V/m², Vzz comes out as +0.5 (asymmetry 0.00) at Se. That isn't given as a value, since it changes much with the k-points."]}, "run_times": {"this_property": ["r²SCAN single point with electric field gradients (7 atoms, 3,200 k-points): 12 s on 16 vCPUs (AMD EPYC).", "r²SCAN single point with electric field gradients (7 atoms, 1,536 k-points): 19 s on 4 vCPUs (AMD EPYC).", "Together these used 4.5 vCPU-minutes."]}}